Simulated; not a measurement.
{"formula": "NpRh2Si2", "space_group": "I4/mmm", "property": "magnetic ground state among collinear orders", "method": {"name": "r²SCAN", "program": "dft", "known_error": "On compounds of Ce, Yb and the actinides in our tests, it told rightly whether a magnet has a net moment or is an antiferromagnet in 29 of 41, and gave moments to 30 of 43 that have no magnetic order."}, "notes": ["The moments are spins alone, and a site's is that within a sphere whose radius is about 0.4 of its atom's shortest bond.", "The values with spin–orbit coupling rest on a further run, with no atom moved and the spins started along c. All the others leave it out.", "A partly filled 5f shell has several states in r²SCAN, and a calculation can end in one that is up to 0.1 eV per atom above the lowest, with another gap and another ranking of the magnetic orders. In our tests, r²SCAN's volumes for metals with moments on uranium, plutonium or americium ran from 6% too small to 15% too large.", "The moments on neptunium are the spins alone, without the orbital moment, which opposes the spin and is usually as large or larger. The real moments on neptunium, and their order, may be quite different, and in many such metals they vanish.", "DFT can miss strong correlation in the 5f bands of neptunium, so the real states at the Fermi level may be quite different.", "r²SCAN can give a metal moments that are too large, or that the real one lacks, and can choose the wrong order."], "caution": "Some of these results are doubtful; see the notes after them.", "values": {"magnetic_order": "antiferromagnetic", "kind_of_order_is_decided_in_this_method": true, "net_moment_μB_per_formula_unit": 0.0, "site_moments_μB": {"Np": [3.64, -3.64]}, "with_spin_orbit": {"sizes_of_spin_moments_μB": {"Np": 3.45}}, "without_it_on_the_same_k_points": {"sizes_of_spin_moments_μB": {"Np": 3.65}}, "list_of_orders_from_another_structure_or_filling": [{"order": "the ground state's order (spins opposed in half of the Np–Np pairs at 4.04 Å and half at 5.87 Å)", "energy_meV_per_magnetic_atom": -135}, {"order": "parallel spins", "energy_meV_per_magnetic_atom": 0}, {"order": "spins opposed in all of the Np–Np pairs at 4.04 Å and half at 5.87 Å", "energy_meV_per_magnetic_atom": 18.2}, {"order": "spins opposed in none of the Np–Np pairs at 4.04 Å and all at 5.87 Å", "energy_meV_per_magnetic_atom": 51}]}, "structure": {"cell": {"a": 4.067, "c": 10.056}, "sites": [["Np", "2a", 0, 0, 0], ["Rh", "4d", 0, 0.5, 0.25], ["Si", "4e", 0, 0, 0.3779]], "relaxed_in": "r²SCAN", "starting_structure": "a calculated one from the Materials Project"}, "ground_state": {"method": "r²SCAN", "program": "dft", "energy_above_hull_meV_per_atom": 0}, "notes_on_the_results": {"notes": ["By their coarse meshes of k-points, the list's energies can be several meV off.", "Learned potentials relaxed some other structures of this formula and put them higher, and DFT didn't calculate them, so one may still be lower.", "Spins are opposed in half of the Np–Np pairs at 4.07 Å and in all at 5.75 Å. The spins form alternating (101) layers, 3.8 Å apart.", "This is the lowest state found from four collinear starts. The list's distances and energies, per Np, are from rougher runs with fewer k-points, on the structure to which parallel spins first relaxed. With the two compared states relaxed and with the full k-points, this state lies 10.4 meV per Np below parallel spins.", "Parallel spins gain 154 meV per Np by a distortion that changes the crystal's symmetry, to which an opposed order led, and the comparison allows for that. Much of that gain may come from another filling of the f orbitals, and not from the atoms' moves.", "The list is from before parallel spins gained 154 meV per Np, so its differences hold much of that gain, and aren't couplings of the spins."]}}